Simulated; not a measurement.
{"material": "Pm-3m BaNbO₃(110) on Cmcm YSi(010)", "family": "joints between two conductors", "design": {"substrate": "YSi", "film": "BaNbO3", "fit": 1}, "method": "One abrupt interface between two stoichiometric slabs in vacuum, at 0 K, with the film strained to the substrate. Indices are on the axes of each space group's standard setting. Each crystal was relaxed beforehand in r²SCAN+rVV10 in VASP. The learned potential PET-MAD ranked its faces and endings, and with D3 chose the arrangement, and but for magnetic metals and some other magnets set the film's thinning and inner displacements and each slab's far face, which DFT holds as they are. r²SCAN+rVV10 in our DFT code (PAW, 480 eV, dipole correction) relaxed up to 6 Å on each side of the interface, and the same atoms of each slab alone, for up to three pairs of endings. The values are those of the pair with the highest work of separation less the cost of its two cuts, which is the potential's less what the bare slabs gain in DFT.", "check_against_measurements": {"summary": "The works were compared with published values for 30 pairs. The 6 pairs of solid elements, whose values rest on estimated surface energies, were 0.27 J/m² off (root mean square), but the 24 of a metal on a carbide, nitride or boride, mostly measured as liquid drops and then raised by 28% (the median by which the solid metals' calculated surface energies exceed their liquids' measured surface tensions), were 1.3 J/m² too high on average, and their differences hardly beat predicting none (1.15 against 1.26 J/m²). The work functions of 41 faces, nearly all of elements, were 0.31 eV off, and 0.11 eV too low on average. Works between other compounds, and the distance, are unchecked. About a fifth of the library was added after this comparison: most of its magnets, ordered alloys and semimetals, every crystal of over 24 atoms, and those with Pr, Nd or a noble gas.", "properties": {"work of separation": {"bar": "missed, with an error in a change of 1.18 J/m², against a bar of 0.45 and 1.44 for predicting no change", "least_change_taken_as_resolved": "1.45 J/m²"}, "contact potential": {"bar": "missed, with an error in a change of 0.41 eV, against a bar of 0.30 and 0.82 for predicting no change", "least_change_taken_as_resolved": "0.45 eV"}}}, "warnings": ["BaNbO₃ is taken to have no magnetic order, and so has no spin here, whether or not r²SCAN would give it a moment.", "Nothing tests how far the two crystals would react in time, or whether this interface could be grown. Other faces, endings or oxygen contents can give very different values."], "substrate": {"formula": "YSi", "space_group": "Cmcm", "lattice_lengths_A": [4.276, 10.526, 3.837], "face": "(010)", "cells_in_the_ending": 1, "outer_planes_before_relaxing": "Y, Si at 0.7 Å, Si at 2.3 Å, Y at 3.0 Å", "on_the_relaxed_bare_face": "each element's outermost atom lies at a depth of 0.0 Å for Y and 0.6 Å for Si", "bare_work_function_eV": 2.5}, "film": {"formula": "BaNbO3", "space_group": "Pm-3m", "lattice_lengths_A": [4.087, 4.087, 4.087], "face": "(110)", "cells_in_the_ending": 1, "outer_planes_before_relaxing": "O, BaNbO at 1.4 Å, O₂ at 2.9 Å (the cut goes through a plane of O₂, and leaves it partly filled, with O)", "on_the_relaxed_bare_face": "each element's outermost atom lies at a depth of 0.0 Å for O, 1.0 Å for Ba and 1.2 Å for Nb", "note": "The lattice lengths are the unstrained crystal's, and the bare levels the strained film's.", "bare_work_function_eV": 3.02}, "fit": "2 cells of BaNbO₃(110) on 3 of YSi(010), with [001] along [100], in 49.2 Å² and 76 atoms; the film is strained by +4.6% and −0.4% in the plane and −1.1% along its normal", "values": {"work_of_separation_J_per_m2": 1.61, "shortest_distance_across_A": 2.14, "contact_potential_eV": 0.52}, "standard_errors": {}, "definitions": {"work_of_separation_J_per_m2": "The energy to part the interface into two relaxed slabs, with the film still strained.", "shortest_distance_across_A": "The shortest distance between an atom of the substrate and one of the film.", "contact_potential_eV": "The film's work function less the substrate's, on the bare faces that join."}, "search": ["the learned potential PET-MAD, with D3's dispersion, relaxed 32 placings, and has a work of separation of 1.60 J/m² for this one", "YSi ends, before relaxing and in one cell of its face, in Y, Si at 0.7 Å, Si at 2.3 Å, Y at 3.0 Å", "BaNbO₃ ends, before relaxing and in one cell of its face, in O, BaNbO at 1.4 Å, O₂ at 2.9 Å (the cut goes through a plane of O₂, and leaves it partly filled, with O)"], "other_endings": [], "bonding": "shortest distance across 2.14 Å (O–Y, the film's atom first); contacts within 1.17 times their covalent radii and 0.7 Å of both atoms' shortest: O–Y 6.1 per nm² at 2.14–2.48 Å, Ba–Si 2.0 per nm² at 3.75 Å", "structure": {"cell_A": [[0.0, 4.276, 0.0], [-11.511, 0.0, 0.0], [0.0, 0.0, 40.32]], "symbols": "Y Si Si Y Y Si Si Y Y Si Si Y Y Si Si Y Y Si Si Y Y Si Si Y Y Si Si Y Y Si Si Y Y Si Si Y O Ba Nb O O O Ba Nb O O O Ba Nb O O O Ba Nb O O O Ba Nb O O O Ba Nb O O O Ba Nb O O O Ba Nb O O", "substrate_atoms": 36, "positions_from_the_learned_potential_A": [[-4.8, 0.01, 6.97], [-6.72, 2.14, 7.57], [-4.8, 2.14, 9.15], [-6.72, 4.28, 9.85], [-4.8, 2.14, 12.15], [-6.71, 0.0, 12.83], [-4.8, 4.28, 14.42], [-6.71, 2.14, 15.1], [-4.78, 0.0, 17.43], [-6.71, 2.14, 18.1], [-4.77, 2.14, 19.7], [-6.79, 4.27, 20.35], [-0.97, 0.01, 6.97], [-2.89, 2.14, 7.57], [-0.96, 2.14, 9.15], [-2.88, 4.28, 9.85], [-0.96, 2.14, 12.15], [-2.88, 0.0, 12.83], [-0.96, 4.28, 14.42], [-2.88, 2.14, 15.1], [-0.96, 4.27, 17.4], [-2.89, 2.14, 18.1], [-0.92, 2.13, 19.54], [-2.69, 0.02, 20.49], [-8.64, 0.01, 6.97], [-10.56, 2.14, 7.57], [-8.64, 2.14, 9.15], [-10.55, 4.28, 9.85], [-8.63, 2.14, 12.15], [-10.55, 0.0, 12.83], [-8.63, 4.28, 14.42], [-10.55, 2.14, 15.1], [-8.65, 0.0, 17.4], [-10.55, 2.14, 18.06], [-8.7, 2.15, 19.62], [-10.67, 4.26, 20.5], [-3.71, 4.25, 33.35], [-2.37, 2.12, 32.28], [-5.09, 4.27, 32.15], [-5.24, 2.11, 32.12], [-1.05, 4.25, 30.86], [-3.93, 4.25, 30.6], [-5.28, 2.11, 29.31], [-2.38, 4.25, 29.32], [-2.37, 2.11, 29.34], [-3.81, 4.26, 27.88], [-0.93, 4.25, 27.88], [-2.41, 2.08, 26.49], [-5.27, 4.26, 26.42], [-5.24, 2.12, 26.43], [-0.94, 0.08, 25.05], [-3.85, 4.23, 24.95], [-5.18, 2.0, 23.4], [-2.32, 4.04, 23.62], [-2.39, 2.15, 23.66], [-0.92, 4.21, 22.18], [-9.47, 4.25, 33.35], [-8.13, 2.12, 32.28], [-10.84, 4.27, 32.15], [-11.0, 2.11, 32.12], [-6.8, 4.25, 30.86], [-9.69, 4.25, 30.6], [-11.03, 2.11, 29.31], [-8.13, 4.25, 29.32], [-8.13, 2.11, 29.34], [-9.56, 4.26, 27.88], [-6.68, 4.25, 27.88], [-8.13, 2.08, 26.5], [-11.0, 4.27, 26.45], [-11.0, 2.13, 26.44], [-6.79, 0.03, 25.13], [-9.61, 4.25, 24.97], [-11.06, 2.01, 23.57], [-8.1, 4.03, 23.63], [-8.18, 2.16, 23.69], [-6.55, 4.21, 22.47]], "relaxed_positions_A": [[-4.8, 0.01, 6.97], [-6.72, 2.14, 7.57], [-4.8, 2.14, 9.15], [-6.72, 4.28, 9.85], [-4.8, 2.14, 12.15], [-6.71, 0.0, 12.83], [-4.8, 4.28, 14.42], [-6.71, 2.14, 15.1], [-4.79, 0.0, 17.43], [-6.72, 2.14, 18.08], [-4.77, 2.14, 19.72], [-6.77, 4.27, 20.35], [-0.97, 0.01, 6.97], [-2.89, 2.14, 7.57], [-0.96, 2.14, 9.15], [-2.88, 4.28, 9.85], [-0.96, 2.14, 12.15], [-2.88, 0.0, 12.83], [-0.96, 4.28, 14.42], [-2.88, 2.14, 15.1], [-0.96, 4.28, 17.42], [-2.9, 2.14, 18.1], [-0.94, 2.14, 19.56], [-2.7, 0.02, 20.51], [-8.64, 0.01, 6.97], [-10.56, 2.14, 7.57], [-8.64, 2.14, 9.15], [-10.55, 4.28, 9.85], [-8.63, 2.14, 12.15], [-10.55, 0.0, 12.83], [-8.63, 4.28, 14.42], [-10.55, 2.14, 15.1], [-8.65, -0.0, 17.42], [-10.55, 2.14, 18.07], [-8.71, 2.14, 19.69], [-10.69, 4.26, 20.48], [-3.66, 4.26, 33.39], [-2.32, 2.13, 32.32], [-5.04, 4.28, 32.19], [-5.19, 2.12, 32.15], [-1.0, 4.26, 30.9], [-3.88, 4.26, 30.64], [-5.22, 2.12, 29.35], [-2.32, 4.26, 29.36], [-2.32, 2.13, 29.38], [-3.75, 4.27, 27.92], [-0.87, 4.26, 27.92], [-2.35, 2.08, 26.54], [-5.22, 4.26, 26.49], [-5.2, 2.13, 26.47], [-0.91, 0.14, 25.11], [-3.81, 4.24, 24.98], [-5.17, 2.0, 23.44], [-2.26, 4.02, 23.68], [-2.38, 2.15, 23.68], [-0.93, 4.21, 22.23], [-9.42, 4.26, 33.39], [-8.08, 2.13, 32.32], [-10.79, 4.28, 32.19], [-10.95, 2.12, 32.15], [-6.75, 4.26, 30.9], [-9.63, 4.26, 30.64], [-10.98, 2.12, 29.35], [-8.08, 4.26, 29.36], [-8.07, 2.13, 29.38], [-9.51, 4.27, 27.92], [-6.63, 4.26, 27.92], [-8.09, 2.09, 26.53], [-10.95, 4.26, 26.51], [-10.95, 2.15, 26.5], [-6.78, 0.06, 25.19], [-9.59, 4.25, 25.03], [-10.99, 1.98, 23.56], [-8.06, 4.04, 23.68], [-8.18, 2.16, 23.72], [-6.59, 4.22, 22.48]], "largest_force_eV_per_A": 0.028}, "run_times": ["structure search with the learned potential PET-MAD and D3 (76 atoms): 158 s on 16 vCPUs (AMD EPYC).", "r²SCAN+rVV10 relaxation of a slab in our DFT code, 2 runs (36 to 76 atoms): 43 to 655 s each on 16 vCPUs (AMD EPYC).", "r²SCAN+rVV10 single point of a slab in our DFT code, 2 runs (40 to 76 atoms): 41 to 112 s each on 16 vCPUs (AMD EPYC).", "r²SCAN+rVV10 single point of a slab in our DFT code (36 atoms): 62 s on 16 vCPUs (AMD EPYC).", "r²SCAN+rVV10 relaxation of a slab in our DFT code (40 atoms): 47 s on 16 vCPUs (AMD EPYC)."]}